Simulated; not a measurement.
{"material": "amorphous SiO₂/largely crystalline HfO₂ with an oxide layer of 75% Li and 25% Ga", "family": "dipole layers between amorphous silica and largely crystalline hafnia", "design": {"dopant": "Li", "codopant": "Ga", "share": 25}, "added_cations_1e14_per_cm2": {"Ga": 1.81, "Li": 5.44}, "method": "Learned potentials made this structure. NEP89 quenched the two films, and PET-MAD relaxed them, and then, with every mass set to 25 u, melted the middle of the stack at 5000 K, held it at 3200 K for 4.5 ps, cooled it to 1400 K in 9 ps and then to 100 K, and relaxed it. r²SCAN at 500 eV (PAW, Γ point, dipole correction) then relaxed it for up to 12 steps, towards 0.12 eV/Å. Atoms tagged 0 stayed where the potentials put them, and those tagged 2 moved as one body. The undoped stacks' and crystalline oxides' values were calculated beforehand in the DFT code, with the same PAW files. A threshold shift is the vacuum step of a blank, which is the same stack with a layer of HfO₂, less this stack's.", "check_against_measurements": "This method missed its check: for six elements, differences between mean shifts were 0.32 V off, where 0.25 was allowed and predicting no change gives 0.44. That supports a large change's direction, and not its size. The other quantities are unchecked. No measured shift was compared for Ga. No measured shift was compared for Li.", "limits": "There is no silicon channel, gate metal or fixed charge, and the layer was put at the interface by hand. The potentials have no explicit long-range electrostatics. PET-MAD's energies favour large dipoles more than r²SCAN's do, so it probably exaggerates differences between layers. The slab's free faces can set its gap. The melt's height is fixed by an assumed volume for each oxide, which the added thickness mostly repeats.", "note": "This is one small glass. Its step scatters from glass to glass by 0.6 to 1.2 V, depending on the layer, so only the mean of many is a prediction. A state's shares are as the DFT code divides it among the atoms, and another division would give other shares.", "zero_of_the_shifts": "The blank only adds HfO₂ to HfO₂, which should shift nothing, yet its vacuum step lies 0.26 ± 0.05 V from that of the stack with no layer, for an unknown cause. So the zero of these shifts is unsure by about that much, and those from the blank were mostly more negative than the measured ones.", "threshold_shift_of_all_cells_V": {"mean": -0.715, "standard_error": 0.075, "cells": 126, "mean_from_the_stack_with_no_layer": -0.449}, "r2SCAN": {"vacuum_step_hafnia_less_silica_eV": -1.588, "slab_gap_eV": 3.287, "highest_filled_state_shares": {"O": 0.93, "Si": 0.05, "Hf": 0.0, "Li": 0.02, "Ga": 0.0}, "lowest_empty_state_shares": {"O": 0.4, "Si": 0.0, "Hf": 0.6, "Li": 0.0, "Ga": 0.0}, "threshold_shift_V": 0.043, "largest_force_left_eV_per_angstrom": 0.108, "dopants": {"Ga": {"effective_coordination_number": 3.88, "oxygen_bond_angstrom": 1.859, "share_of_its_oxygens_on_Si": 1.0, "share_of_its_oxygens_on_Hf": 0.0}, "Li": {"effective_coordination_number": 2.64, "oxygen_bond_angstrom": 1.946, "share_of_its_oxygens_on_Si": 0.88, "share_of_its_oxygens_on_Hf": 0.31}}, "Si_O_Si_bridges": 38, "oxygens_on_one_Si": 20, "O_O_bonds": 0}, "structure_from_the_learned_potentials": {"cell_angstrom": [10.5, 10.5, 28.0], "elements": "O Si Si Si O O O Si O O O O O O O Si O O Si Si O O Si O O Si O O Si O Si O Si O Si O O O Si O O O O O Si Si O O O Si O O O O Si O O Si O O O O O Si O Si O Si Si Si O O O O O Hf O Hf O O Hf Hf Hf Hf Hf O O O Hf O O O O Hf O Hf O O O O O O O O O O O O O Hf O Hf Hf O Hf Hf O O O O Hf Hf O O O Hf O O Hf O Hf Hf Hf O O O Hf O O O O Hf O O O O O O Li Ga Li Li Li Ga O Li O Li", "tags": "11101010011010101100010010001110100001111110111101101010100001010011101011112111111121212122222122121222122212212221111121112221112222112212212111111111111111", "positions_angstrom": [[1.66, 0.013, 12.436], [6.586, 9.418, 10.613], [9.831, 5.905, 14.592], [6.634, 8.382, 7.572], [9.631, 3.887, 11.646], [3.826, 2.789, 8.887], [0.058, 8.99, 10.686], [9.465, 2.589, 8.339], [0.504, 2.255, 7.876], [6.578, 7.769, 17.114], [9.418, 8.796, 14.015], [0.215, 10.23, 7.833], [5.255, 8.574, 11.172], [9.564, 5.928, 6.152], [6.306, 0.454, 10.724], [0.152, 10.073, 6.198], [9.478, 6.457, 10.624], [7.752, 2.183, 12.39], [8.408, 1.641, 5.903], [4.251, 2.934, 7.347], [5.741, 6.997, 7.574], [5.454, 0.622, 15.44], [5.97, 5.375, 7.494], [7.142, 5.053, 6.431], [7.299, 5.183, 11.318], [5.689, 0.572, 6.165], [8.088, 7.968, 7.028], [10.138, 7.206, 8.463], [0.545, 10.435, 11.248], [10.136, 5.479, 17.178], [6.055, 4.604, 10.49], [8.391, 1.663, 7.537], [3.99, 3.311, 10.431], [6.766, 9.087, 9.014], [2.854, 0.858, 6.21], [1.548, 0.157, 5.538], [4.211, 0.313, 5.495], [1.217, 0.797, 10.028], [0.194, 7.407, 10.013], [5.922, 4.631, 13.682], [5.644, 3.006, 10.708], [1.166, 2.306, 14.235], [4.408, 4.961, 10.56], [4.683, 4.481, 7.048], [9.577, 9.336, 15.534], [5.015, 8.2, 12.704], [7.816, 8.885, 11.54], [8.911, 2.277, 9.828], [3.076, 2.492, 6.285], [9.011, 2.339, 11.479], [9.147, 6.206, 13.018], [6.43, 4.784, 8.93], [1.624, 6.882, 10.32], [9.149, 4.119, 7.943], [5.343, 6.056, 13.852], [2.651, 0.53, 7.821], [8.536, 6.484, 15.337], [9.586, 7.378, 6.929], [9.504, 0.503, 5.504], [8.792, 3.213, 5.504], [6.974, 1.133, 5.314], [2.841, 2.86, 11.408], [6.045, 9.573, 6.659], [4.219, 0.256, 14.489], [5.433, 1.809, 7.201], [8.686, 4.574, 6.449], [0.386, 10.298, 15.502], [10.334, 2.855, 14.985], [8.924, 5.34, 11.593], [1.196, 0.878, 8.454], [9.924, 1.01, 11.835], [10.424, 8.464, 6.032], [2.866, 0.101, 15.384], [5.012, 2.49, 19.029], [1.38, 2.551, 19.008], [8.327, 6.555, 17.332], [10.175, 1.198, 20.871], [3.134, 3.744, 18.488], [6.7, 2.679, 16.863], [9.911, 8.254, 16.784], [5.165, 1.327, 17.297], [10.264, 3.954, 18.565], [10.32, 9.175, 18.579], [6.5, 9.069, 18.569], [6.675, 4.977, 22.259], [0.211, 2.783, 16.63], [4.926, 8.929, 22.624], [4.646, 10.087, 18.18], [4.926, 7.561, 21.153], [8.385, 5.17, 18.884], [3.171, 3.727, 20.674], [6.675, 6.445, 20.865], [10.178, 3.726, 20.676], [10.174, 4.976, 22.262], [3.173, 1.198, 20.868], [8.415, 1.364, 16.974], [4.922, 3.68, 22.624], [1.428, 8.926, 22.625], [4.904, 7.705, 19.053], [10.174, 6.446, 20.869], [4.222, 6.763, 12.778], [1.427, 3.679, 22.636], [1.424, 0.868, 22.686], [8.425, 0.872, 22.685], [8.968, 1.985, 15.04], [8.421, 6.124, 22.683], [6.682, 3.724, 20.676], [4.926, 0.87, 22.678], [6.726, 5.265, 16.949], [4.925, 2.311, 21.152], [6.682, 8.974, 20.67], [1.523, 1.037, 16.731], [1.424, 7.56, 21.151], [1.424, 6.122, 22.683], [8.426, 7.563, 21.151], [1.571, 6.224, 16.946], [8.535, 2.627, 18.813], [1.308, 7.771, 18.968], [6.976, 0.414, 18.067], [4.886, 4.951, 18.685], [10.175, 10.223, 22.256], [3.143, 8.827, 18.581], [1.749, 10.182, 18.168], [0.792, 6.448, 15.017], [3.177, 6.446, 20.869], [6.677, 10.226, 22.255], [10.177, 8.975, 20.669], [9.958, 0.484, 17.911], [6.737, 3.952, 18.539], [8.457, 8.119, 18.948], [1.424, 2.313, 21.16], [8.427, 2.315, 21.158], [3.174, 10.222, 22.255], [8.43, 3.68, 22.635], [6.388, 7.46, 13.406], [1.527, 5.053, 18.703], [3.174, 4.975, 22.26], [6.678, 1.197, 20.866], [4.822, 6.494, 15.271], [4.927, 6.123, 22.686], [8.428, 8.929, 22.626], [4.922, 6.372, 17.205], [3.174, 8.974, 20.668], [4.462, 9.343, 13.667], [3.259, 2.154, 17.096], [3.135, 5.002, 16.805], [4.041, 1.418, 13.378], [8.237, 10.113, 15.94], [3.12, 6.386, 11.093], [2.331, 1.757, 12.831], [5.992, 1.7, 12.104], [8.395, 0.898, 13.603], [1.587, 9.693, 14.183], [8.187, 7.924, 13.017], [3.121, 7.595, 17.046], [6.752, 1.64, 9.453], [9.887, 4.303, 14.493], [6.762, 3.946, 15.205]]}, "structure_after_r2SCAN": {"cell_angstrom": [10.5, 10.5, 28.0], "elements": "O Si Si Si O O O Si O O O O O O O Si O O Si Si O O Si O O Si O O Si O Si O Si O Si O O O Si O O O O O Si Si O O O Si O O O O Si O O Si O O O O O Si O Si O Si Si Si O O O O O Hf O Hf O O Hf Hf Hf Hf Hf O O O Hf O O O O Hf O Hf O O O O O O O O O O O O O Hf O Hf Hf O Hf Hf O O O O Hf Hf O O O Hf O O Hf O Hf Hf Hf O O O Hf O O O O Hf O O O O O O Li Ga Li Li Li Ga O Li O Li", "tags": "11101010011010101100010010001110100001111110111101101010100001010011101011112111111121212122222122121222122212212221111121112221112222112212212111111111111111", "positions_angstrom": [[1.749, -0.167, 12.381], [6.667, 9.172, 10.651], [9.943, 5.588, 14.554], [6.634, 8.382, 7.572], [9.89, 3.659, 11.61], [3.826, 2.789, 8.887], [0.166, 8.849, 10.656], [9.465, 2.589, 8.339], [0.504, 2.255, 7.876], [6.629, 7.351, 17.035], [9.525, 8.381, 13.956], [0.215, 10.23, 7.833], [5.328, 8.289, 11.126], [9.564, 5.928, 6.152], [6.467, 0.186, 11.013], [0.152, 10.073, 6.198], [9.842, 6.212, 10.635], [7.871, 2.123, 12.4], [8.408, 1.641, 5.903], [4.251, 2.934, 7.347], [5.741, 6.997, 7.574], [5.533, 0.208, 15.403], [5.97, 5.375, 7.494], [7.142, 5.053, 6.431], [7.558, 4.943, 11.193], [5.689, 0.572, 6.165], [8.088, 7.968, 7.028], [10.138, 7.206, 8.463], [0.624, 10.296, 11.209], [10.203, 5.101, 17.171], [6.211, 4.42, 10.478], [8.391, 1.663, 7.537], [4.12, 3.167, 10.441], [6.766, 9.087, 9.014], [2.854, 0.858, 6.21], [1.548, 0.157, 5.538], [4.211, 0.313, 5.495], [1.234, 0.753, 10.029], [0.367, 7.314, 9.934], [5.982, 4.315, 13.383], [5.788, 2.801, 10.59], [1.286, 1.963, 14.245], [4.573, 4.78, 10.664], [4.683, 4.481, 7.048], [9.63, 8.997, 15.447], [5.072, 7.906, 12.655], [7.909, 8.45, 11.424], [8.941, 2.182, 9.825], [3.076, 2.492, 6.285], [9.127, 2.186, 11.472], [9.268, 5.905, 12.988], [6.43, 4.784, 8.93], [1.861, 6.888, 10.072], [9.149, 4.119, 7.943], [5.383, 5.711, 13.712], [2.651, 0.53, 7.821], [8.593, 6.028, 15.295], [9.586, 7.378, 6.929], [9.504, 0.503, 5.504], [8.792, 3.213, 5.504], [6.974, 1.133, 5.314], [3.021, 2.65, 11.445], [6.045, 9.573, 6.659], [4.277, -0.078, 14.459], [5.433, 1.809, 7.201], [8.686, 4.574, 6.449], [0.444, 9.948, 15.456], [10.453, 2.542, 14.962], [9.168, 5.104, 11.527], [1.196, 0.878, 8.454], [9.942, 0.79, 11.815], [10.424, 8.464, 6.032], [2.927, -0.256, 15.346], [5.078, 2.038, 18.978], [1.447, 2.066, 18.929], [8.375, 6.126, 17.281], [10.234, 0.715, 20.801], [3.196, 3.308, 18.436], [6.747, 2.253, 16.812], [9.868, 7.923, 16.721], [5.233, 0.884, 17.254], [10.315, 3.538, 18.514], [10.37, 8.761, 18.506], [6.555, 8.617, 18.505], [6.734, 4.494, 22.189], [0.299, 2.433, 16.61], [4.985, 8.446, 22.554], [4.712, 9.658, 18.164], [4.985, 7.078, 21.083], [8.444, 4.722, 18.838], [3.229, 3.244, 20.603], [6.734, 5.962, 20.795], [10.237, 3.243, 20.606], [10.233, 4.492, 22.192], [3.232, 0.714, 20.798], [8.464, 0.978, 16.892], [4.981, 3.197, 22.554], [1.486, 8.443, 22.555], [4.959, 7.245, 18.983], [10.233, 5.962, 20.799], [4.243, 6.497, 12.736], [1.486, 3.196, 22.566], [1.483, 0.385, 22.616], [8.484, 0.389, 22.615], [9.05, 1.733, 15.004], [8.48, 5.641, 22.613], [6.741, 3.241, 20.606], [4.985, 0.387, 22.608], [6.793, 4.834, 16.905], [4.984, 1.828, 21.082], [6.741, 8.491, 20.6], [1.58, 0.663, 16.723], [1.483, 7.077, 21.081], [1.482, 5.639, 22.613], [8.484, 7.08, 21.081], [1.631, 5.852, 16.977], [8.583, 2.178, 18.757], [1.367, 7.3, 18.843], [7.057, -0.061, 17.956], [4.949, 4.506, 18.629], [10.234, 9.74, 22.186], [3.21, 8.398, 18.506], [1.786, 9.728, 18.095], [0.862, 6.178, 15.056], [3.235, 5.963, 20.799], [6.736, 9.743, 22.185], [10.236, 8.492, 20.599], [9.988, 0.064, 17.849], [6.799, 3.508, 18.484], [8.511, 7.653, 18.895], [1.483, 1.83, 21.09], [8.486, 1.832, 21.088], [3.233, 9.739, 22.185], [8.489, 3.197, 22.565], [6.432, 7.14, 13.355], [1.582, 4.595, 18.696], [3.233, 4.492, 22.19], [6.737, 0.714, 20.796], [4.917, 5.954, 15.192], [4.985, 5.64, 22.616], [8.487, 8.446, 22.556], [4.977, 5.92, 17.136], [3.233, 8.491, 20.598], [4.494, 9.036, 13.604], [3.339, 1.74, 17.052], [3.176, 4.605, 16.793], [4.146, 1.141, 13.406], [8.291, 9.821, 15.732], [3.29, 6.276, 10.906], [2.464, 1.53, 12.826], [6.07, 1.598, 12.201], [8.444, 0.727, 13.534], [1.637, 9.428, 14.103], [8.253, 7.584, 12.96], [3.225, 7.193, 16.96], [6.88, 1.363, 9.68], [10.119, 3.999, 14.424], [6.828, 3.657, 15.013]]}, "run_times": ["melt and quench of 2 cells with the learned potential PET-MAD, 64 runs (158 atoms): 2,067 to 6,569 s each on 4 vCPUs (AMD EPYC, Intel Xeon).", "r²SCAN relaxation, 126 runs (158 atoms): 96 to 869 s each on 16 vCPUs (AMD EPYC, Intel Xeon).", "HSE06 single point, 4 runs (158 atoms): 362 to 880 s each on 16 vCPUs (AMD EPYC, Intel Xeon)."]}